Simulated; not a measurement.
{"formula": "Bi2SnS4", "space_group": "C2/m", "property": "band gap", "method": {"name": "HSE06, without phonons or spin–orbit coupling, but for the values that name the coupling", "program": "dft", "known_error": "In our tests on 56 compounds of Tl, Pb or Bi, HSE06 without spin–orbit coupling missed the measured gap by 0.5 eV on average, and was usually too wide."}, "notes": ["HSE06's band edges were sought on its k-mesh, at points where the ground state's bands lie at or near their edges, and where its own levels pointed to a narrower gap. So a place that symmetry doesn't fix is usually taken from those bands, and is only rough.", "The change that spin–orbit coupling makes to the gap is from HSE06 made self-consistent with it.", "The gap with the coupling is the one to compare with measurement.", "In our tests on 16 gaps under 4 eV, HSE06 with the coupling was 0.2 eV narrower than measured on average, and it can be 1 eV narrower in an ionic crystal.", "Coordinates of k are in the reciprocal axes of the conventional cell.", "The remaining notes are on the crystal's structure and ground state.", "The ground state's two gaps alone don't show whether spin–orbit coupling has inverted the bands."], "caution": "Some of these results are doubtful; see the notes after them.", "structure": {"cell": {"a": 15.126, "b": 4.022, "c": 6.908, "beta": 115.02}, "sites": [["Bi", "4i", 0.2709, 0, 0.2772], ["Sn", "2a", 0, 0, 0], ["S", "4i", 0.127, 0, 0.4519], ["S", "4i", 0.3654, 0, 0.0074]], "relaxed_in": "r²SCAN+rVV10", "starting_structure": "a calculated one from the Alexandria database"}, "values": {"band_gap_eV": 0.77, "gap_type": "indirect", "valence_top_at": "near k = (0.87, 0.29, 0.05)", "conduction_bottom_at": "Γ", "least_direct_gap_eV": 1.0, "least_direct_gap_at": "Γ", "band_gap_with_spin_orbit_eV": 0.32, "least_direct_gap_with_spin_orbit_eV": 0.54}, "measured": ["Measured on SnBi2S4 (hexagonal): band gap 0.54 eV."], "ground_state": {"method": "r²SCAN+rVV10", "program": "dft", "energy_above_hull_meV_per_atom": 88, "band_gap_eV": 0.55, "band_gap_with_spin_orbit_eV": 0.14, "magnetic_order": "none"}, "notes_on_the_results": {"notes": ["In so narrow a gap the coupling may have inverted the bands, which this calculation doesn't check.", "The remaining notes are on the crystal's structure and ground state.", "Another structure of this formula, one built by analogy with a form of PbBi₂S₄, in space group Pnma, lies 66 meV per atom below the crystal."]}, "run_times": {"this_property": ["HSE06 single point with band energies, 2 runs (7 atoms, bands at 7 k-points): 15 s (48 k-points) and 16 s (80 k-points) on 16 vCPUs (AMD EPYC).", "HSE06+SOC single point with band energies, 2 runs (7 atoms, 48 k-points): 71 s (bands at 2 k-points) and 84 s (bands at 5 k-points) on 16 vCPUs (AMD EPYC).", "Together these used 50 vCPU-minutes."]}}